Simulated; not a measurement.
{"formula": "GaSiO3", "space_group": "P-31m", "property": "Seebeck coefficient against doping and temperature", "of": {"carriers": "holes"}, "method": {"name": "Boltzmann equation at a constant relaxation time, on r²SCAN's bands with spin–orbit coupling", "program": "The DFT code and BoltzTraP2 26.3.1", "known_error": "In our only tests with gaps over 1 eV in r²SCAN, on three oxides and TiCoSb, whose gaps reach 2.2 eV, it fell short of all 14 measured coefficients, typically by a third."}, "notes": ["BoltzTraP2 interpolated the bands from 124 k-points that symmetry leaves distinct, and misses further points near the edges by about 1 meV.", "Each mass is that of one parabolic band with as many holes and the same conductivity or Seebeck coefficient.", "The values without an axis are for grains of all orientations side by side.", "While one sign of carrier conducts, the coefficient depends on how the relaxation time changes with energy, and not on its length. The second set of values has scattering in proportion to the density of states, which in doped crystals missed measurements by more, nearly always falling short, and sometimes had the wrong sign.", "Doping only moves the Fermi level in the static crystal's bands, which is crude at 10²¹ per cm³. Phonon drag and polarons are left out, and whether the crystal can be so doped or so heated isn't calculated.", "The remaining notes are on the crystal's structure and ground state.", "The gap in r²SCAN is typically 20 to 30% too narrow, by our tests."], "structure": {"cell": {"a": 4.656, "c": 6.083}, "sites": [["Ga", "2e", 0, 0, 0.3036], ["Si", "2c", "1/3", "2/3", 0], ["O", "6k", 0.3648, 0, 0.16]], "relaxed_in": "r²SCAN", "starting_structure": "a calculated one from the Alexandria database"}, "values": {"net_doping_per_cm3": [1e+18, 1e+19, 1e+20, 1e+21], "seebeck_coefficient_microvolt_per_K": {"300 K": [476, 282, 113, 51], "600 K": [577, 380, 197, 97], "900 K": [654, 457, 269, 135]}, "seebeck_coefficient_with_scattering_by_density_of_states_microvolt_per_K": {"300 K": [422, 230, 72, -22], "600 K": [511, 314, 131, -2], "900 K": [567, 369, 178, 29]}, "seebeck_coefficient_by_axis_microvolt_per_K": {"a": {"300 K": [478, 283, 114, 51], "600 K": [579, 382, 198, 97], "900 K": [655, 458, 270, 135]}, "c": {"300 K": [476, 281, 113, 51], "600 K": [576, 380, 196, 97], "900 K": [654, 456, 268, 135]}}, "conductivity_over_relaxation_time_1e18_per_ohm_m_s": {"300 K": [0.043, 0.42, 4.0, 28], "600 K": [0.038, 0.38, 3.6, 27], "900 K": [0.033, 0.33, 3.2, 25]}, "conductivity_over_relaxation_time_by_axis_1e18_per_ohm_m_s": {"a": {"300 K": [0.017, 0.17, 1.6, 12], "600 K": [0.016, 0.16, 1.5, 11], "900 K": [0.014, 0.14, 1.3, 10]}, "c": {"300 K": [0.093, 0.93, 8.7, 61], "600 K": [0.083, 0.83, 7.9, 59], "900 K": [0.072, 0.72, 6.9, 55]}}, "fermi_level_below_the_valence_band_top_eV": {"300 K": [-0.08, -0.02, 0.08, 0.31], "600 K": [-0.22, -0.1, 0.04, 0.28], "900 K": [-0.39, -0.21, -0.01, 0.24]}, "conductivity_mass_in_electron_masses": {"300 K": [0.66, 0.67, 0.71, 0.99], "600 K": [0.74, 0.74, 0.78, 1.0], "900 K": [0.85, 0.85, 0.88, 1.1]}, "seebeck_mass_in_electron_masses": {"300 K": [0.88, 0.88, 0.9, 1.7], "600 K": [0.96, 0.96, 1.0, 1.7], "900 K": [1.2, 1.2, 1.2, 1.8]}, "highest_power_factor_over_relaxation_time_1e10_W_per_m_K2_s": {"300 K": 7.3, "600 K": 25, "900 K": 46}, "doping_at_that_power_factor_per_cm3": {"300 K": 1e+21, "600 K": 1e+21, "900 K": 1e+21}, "seebeck_coefficient_at_that_power_factor_microvolt_per_K": {"300 K": 51, "600 K": 97, "900 K": 135}, "with_a_coefficient_of_at_least_100_microvolt_per_K": {"highest_power_factor_over_relaxation_time_1e10_W_per_m_K2_s": {"300 K": 5.2, "600 K": 23}, "doping_at_that_power_factor_per_cm3": {"300 K": 7e+19, "600 K": 8e+20}, "seebeck_coefficient_at_that_power_factor_microvolt_per_K": {"300 K": 137, "600 K": 100}}, "gap_of_these_bands_eV": 4.58}, "ground_state": {"method": "r²SCAN", "program": "dft", "energy_above_hull_meV_per_atom": 59, "magnetic_order": "none"}, "notes_on_the_results": {"notes": ["The bands have a gap of 4.58 eV, against a gap of 4.58 eV without spin–orbit coupling.", "Within 0.3 eV of their top, the valence bands have maxima at A (one valley) and at a point near k = (0.67, −0.33, 0.22) (2 valleys, 0.30 eV lower). Here k is in the reciprocal axes of the conventional cell. Valleys with a barrier of under 15 meV between them count as one.", "The highest power factor is sought among the dopings of 10¹⁷ to 10²¹ per cm³ that give the coefficient the carriers' own sign, and leave the Fermi level within 0.5 eV of the gap. At 300, 600 and 900 K it is still rising at one of those limits. At 300 and 600 K its coefficient is under 100 μV/K in size, so the carriers' own conduction of heat would leave a poor thermoelectric."]}, "run_times": {"this_property": ["r²SCAN+SOC single point with band energies, 3 runs (10 atoms, 81 k-points): from 7 s (bands at 40 k-points) to 10 s (bands at 50 k-points) on 16 vCPUs (AMD EPYC), summing to 25 s.", "BoltzTraP2, band interpolation and Boltzmann transport (10 atoms, 4 bands, 124 irreducible k-points): 4 s on 4 vCPUs (AMD EPYC).", "BoltzTraP2, band interpolation and search for valleys (10 atoms, 4 bands, 124 irreducible k-points): 2 s on 4 vCPUs (AMD EPYC).", "Together these used 7.1 vCPU-minutes."]}}